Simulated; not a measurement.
{"film": "organosilicate glass (SiCOH) with one methyl group to each Si", "guest": "Pt", "method": "Plane-wave PAW DFT in our DFT code, at Γ, in fixed periodic cells with one added atom of the guest. Many starts were proposed by a learned potential, and r²SCAN found every structure here, with a cutoff of 330 eV, coarse grids and a held total spin. Energies are single points at those structures, with a free spin and the program's search for lower electronic states, in r²SCAN, r²SCAN+rVV10 and PBEsol at 570 eV, and in HSE06 and DD-PBE0 at 510 eV. (The cutoffs are smooth, and the program's warnings quote their upper ends, 10% higher.) Another method may prefer another site, spin or path than r²SCAN's. DD-PBE0 is PBE0 with 1/ε∞ of exact exchange, here 0.47. A full shell with a wide gap was tested for a magnetic state only in r²SCAN. There is no spin–orbit coupling, and no thermal or zero-point term. A cell's highest filled and lowest empty Kohn–Sham levels are given where they lie at the guest, shifted for its images, which can put them outside the gap.", "cells": "The film is modelled by 5 periodic cells, with no surface, which were chosen from 12 for a low energy and a wide gap. Each was built from chosen groups, with no dangling bond, by Wooten, Winer and Weaire's bond switching on our own rough springs, at a chosen 1.3 g/cm³, so its chemistry is assumed, and a deposited film has more defects. The learned potential PET-MAD-S 1.6 then relaxed each, with or without a brief anneal, and kept whichever of 70 or more local disturbances lowered it, and r²SCAN+rVV10 relaxed it to zero stress. This record uses 3 of them.", "check_against_measurements": "We found no measured energy of solution or charge level to check these against. Ten ions' bonds in silica, two silicate glasses and As₂Se₃ were a mean of 3.7% from those in X-ray absorption, and mostly too long, which missed our mark of 3%. The measured ions have compensating charges nearby, which these lack, and six are in a glass of another composition.", "known_errors": "Cells scatter by a median 0.14 eV, and in 10 trials another seed's first search moved the stablest energy by a mean of 0.15 eV (each about 6% of a typical one), and at worst by 0.65 eV. In cells four times as large, 9 energies at charge +1 moved by a mean of 0.02 eV (about 1%), 16 at +2 by 0.10 eV (2%), and 10 at higher charges by 0.25 eV (5%), and at worst by 0.53 eV. About a tenth of charged sites have a potential that is centred away from the guest, and can be further off. VASP's r²SCAN, at the same structures, differed from 21 energies of solution by a mean of 0.04 eV (1.5%). A search twice as hard found a site over 0.1 eV lower for 16 of 81 charges, and ended that much higher for 3. Real films have rarer and deeper sites, and other defects, than a few small cells do, and their density may differ.", "film_alone": {"atoms_in_a_cell": {"Si": 22, "C": 22, "O": 33, "H": 66}, "density_g_per_cm3": 1.5, "r²SCAN_permittivity_at_Γ_as_a_median_of_three_cells": {"static": 3.07, "optical": 2.14}, "gap_at_Γ_eV": {"r²SCAN": 6.06, "r²SCAN+rVV10": 5.91, "PBEsol": 5.47, "HSE06": 6.88, "DD-PBE0": 9.55}}, "definitions": "An energy of solution is that of moving one atom from its own crystal (fcc Pt, relaxed in each semilocal method on a dense mesh), or from the vacuum, to the lowest site found in a cell. Any electrons go to or from the middle of that method's gap. A real contact sets another Fermi level, and each eV higher adds the charge × 1 eV, so a negative energy needn't mean that the metal dissolves. A charge is the whole cell's, and needn't be the guest's oxidation state. Its images are corrected by Kumagai and Oba's scheme. Charges from −1 to +2 were tried. A learned potential relaxed over 100 starts in a cell, in its voids and its bonds, and at each charge r²SCAN relaxed the lowest few and some others. In cell 1 r²SCAN also started from low sites found there for Ir. The guest replaces no atom, so a slow reaction with the film could end lower. A charge has values only if r²SCAN leaves no loose electron, hole or spin in the film in at least half of the cells, though the film's own bonds may take up or give a pair of electrons. A level under 0 or over the gap lies in a band. Two of the film's atoms count as bonded up to 0.33 Å over their covalent radii's sum, unless both are Si, Ge, B or P and they share two or more N, O or C neighbours. A bond is listed as broken or made only if their distance also changes by over 0.5 Å, and a metal's contacts with metals, Si or Ge aren't listed.", "stablest_charge_at_mid-gap": {"r²SCAN": "0", "r²SCAN+rVV10": "0", "PBEsol": "0", "HSE06": "0", "DD-PBE0": "0"}, "its_mean_energy_of_solution_eV": {"from_its_crystal": {"r²SCAN": 2.07, "r²SCAN+rVV10": 2.18, "PBEsol": 2.23}, "from_the_free_atom": {"r²SCAN": -3.6, "r²SCAN+rVV10": -3.93, "PBEsol": -4.19, "HSE06": -2.91, "DD-PBE0": -2.48}}, "references'_moments_μB": {"the_free_atom": 2.0}, "mean_charge_levels_over_the_valence_edge_eV": {"r²SCAN": {"+2/+1": 0.6, "+1/0": 1.0, "0/−1": 5.11}, "r²SCAN+rVV10": {"+2/+1": 0.64, "+1/0": 1.02, "0/−1": 5.09}, "PBEsol": {"+2/0": 0.69, "0/−1": 4.9}, "HSE06": {"+2/+1": 1.32, "+1/0": 1.59, "0/−1": 5.82}, "DD-PBE0": {"+2/+1": 2.86, "+1/0": 3.24, "0/−1": 7.5}}, "methods_agree_on": {"the_stablest_charge": true, "the_sign_from_its_crystal": true, "the_sign_from_the_free_atom": true}, "by_charge": {"−1": {"mean_from_its_crystal_eV": {"r²SCAN": 4.15, "r²SCAN+rVV10": 4.32, "PBEsol": 4.4}, "mean_from_the_free_atom_eV": {"r²SCAN": -1.52, "r²SCAN+rVV10": -1.79, "PBEsol": -2.02, "HSE06": -0.53, "DD-PBE0": 0.26}, "r²SCAN_lowest_sites": {"cell 1": {"from_its_crystal_eV": 4.22, "charge_correction_in_that_eV": 0.56, "film's_bonds_changed": {"broken": {"Si–C": 1}}, "neighbours_Å": "C 2.06, Si 2.21", "guest's_Bader_charge_e": -0.95, "cell's_moment_μB": 1.0, "guest's_Hirshfeld_moment_μB": 0.52, "highest_filled_level": {"over_the_film's_valence_edge_eV": 4.97, "share_on_the_guest": 0.43}, "lowest_empty_level": {"over_the_film's_valence_edge_eV": 6.26, "share_on_the_guest": 0.44}, "atoms_within_3.6_Å_of_the_guest_xyz": "C -0.23 -1.93 0.69; Si -0.35 0.63 -2.09; H -0.16 -1.90 1.79; H -1.20 -2.35 0.40; H 0.56 -2.58 0.33; H 2.09 -1.71 -1.31; O -0.04 -0.63 -3.15; H 2.89 0.68 -1.27; O -1.92 1.02 -2.49; H -0.73 2.25 2.36; O 0.48 1.87 -2.84; O 1.88 2.80 0.80; H -2.99 1.79 0.26; O 3.12 -0.92 1.34; O 1.99 0.97 2.79"}, "cell 2": {"from_its_crystal_eV": 4.03, "charge_correction_in_that_eV": 0.57, "film's_bonds_changed": {"broken": {"Si–C": 1}}, "neighbours_Å": "C 2.06, Si 2.23", "guest's_Bader_charge_e": -0.93, "cell's_moment_μB": 1.0, "guest's_Hirshfeld_moment_μB": 0.51, "highest_filled_level": {"over_the_film's_valence_edge_eV": 4.65, "share_on_the_guest": 0.42}, "lowest_empty_level": {"over_the_film's_valence_edge_eV": 5.94, "share_on_the_guest": 0.44}, "atoms_within_3.6_Å_of_the_guest_xyz": "C 0.12 -1.72 -1.14; Si 1.53 0.71 1.45; H -1.20 -0.78 2.15; H 0.01 -1.45 -2.20; H -0.69 -2.40 -0.87; H 1.07 -2.23 -1.01; H 0.42 -2.44 1.34; H -2.88 -0.59 -1.00; H -0.46 1.46 -2.73; H 2.81 -0.71 -1.44; O 2.42 -0.54 2.08; H -2.33 2.27 0.02; O 2.73 1.65 0.76; O 1.13 1.58 2.83; O 0.20 3.52 -0.59"}, "cell 3": {"from_its_crystal_eV": 4.19, "charge_correction_in_that_eV": 0.58, "film's_bonds_changed": {"broken": {"Si–C": 1}}, "neighbours_Å": "C 2.07, Si 2.23", "guest's_Bader_charge_e": -0.92, "cell's_moment_μB": 1.0, "guest's_Hirshfeld_moment_μB": 0.55, "highest_filled_level": {"over_the_film's_valence_edge_eV": 4.63, "share_on_the_guest": 0.44}, "lowest_empty_level": {"over_the_film's_valence_edge_eV": 5.99, "share_on_the_guest": 0.47}, "atoms_within_3.6_Å_of_the_guest_xyz": "C -0.49 -1.72 -1.04; Si 0.47 2.09 -0.64; H -0.22 -2.56 -0.38; H 0.07 -1.84 -1.97; H -1.56 -1.79 -1.27; H -2.85 0.93 -0.20; H 2.32 -2.00 -0.26; H -1.42 -2.00 1.86; H 3.02 -0.66 0.60; O 1.20 2.14 -2.14; O -0.82 3.12 -0.85; H 2.23 -0.74 -2.43; H -1.30 -0.23 -3.12; O 1.47 3.06 0.29; C 3.11 -1.73 0.44"}}}, "0": {"mean_from_its_crystal_eV": {"r²SCAN": 2.07, "r²SCAN+rVV10": 2.18, "PBEsol": 2.23}, "mean_from_the_free_atom_eV": {"r²SCAN": -3.6, "r²SCAN+rVV10": -3.93, "PBEsol": -4.19, "HSE06": -2.91, "DD-PBE0": -2.48}, "r²SCAN_lowest_sites": {"cell 1": {"from_its_crystal_eV": 2.01, "film's_bonds_changed": {"broken": {"Si–C": 1}}, "neighbours_Å": "H 1.87, C 2.01, Si 2.23, O 2.56", "guest's_Bader_charge_e": -0.54, "cell's_moment_μB": 0, "highest_filled_level": {"over_the_film's_valence_edge_eV": 1.65, "share_on_the_guest": 0.78}, "lowest_empty_level": {"over_the_film's_valence_edge_eV": 5.76, "share_on_the_guest": 0.26}, "atoms_within_3.6_Å_of_the_guest_xyz": "H 1.41 0.66 -1.04; C -1.43 -1.16 0.79; Si -1.37 0.56 -1.67; H -1.25 -1.12 1.87; C 2.09 1.38 -0.48; O 1.68 -0.93 1.69; H -1.30 -2.19 0.44; H -2.45 -0.85 0.58; H 1.34 -2.11 -1.19; H 2.67 0.85 0.27; O -0.80 1.87 -2.49; O -1.49 -0.60 -2.83; O -2.90 0.92 -1.22; C 2.34 -2.26 -0.79; O 0.54 3.03 1.38; Si 1.46 3.04 0.04; O 0.76 1.03 3.13; H 2.77 1.58 -1.31; Si 2.38 -2.28 1.05; H 2.98 -1.46 -1.19"}, "cell 2": {"from_its_crystal_eV": 2.09, "film's_bonds_changed": {"broken": {"Si–C": 1}}, "neighbours_Å": "H 2.00, C 2.00, Si 2.24", "guest's_Bader_charge_e": -0.57, "cell's_moment_μB": 0, "highest_filled_level": {"over_the_film's_valence_edge_eV": 1.58, "share_on_the_guest": 0.79}, "lowest_empty_level": {"over_the_film's_valence_edge_eV": 5.64, "share_on_the_guest": 0.32}, "atoms_within_3.6_Å_of_the_guest_xyz": "H -0.43 -0.75 -1.80; C 0.94 0.50 1.69; Si -1.38 -1.38 1.09; H 1.93 0.86 1.39; H -1.84 0.42 -1.70; H 0.40 1.31 2.18; H 1.06 -0.32 2.40; C -1.49 -0.52 -2.13; O 1.42 2.23 -1.35; O -2.36 -2.12 -0.01; H -0.88 3.06 0.35; O -0.73 -2.63 1.94; C -2.48 -0.41 2.24; H -2.90 0.45 1.72; H -1.38 -0.37 -3.20; H 1.56 -2.71 1.66; Si -2.59 -1.92 -1.60"}, "cell 3": {"from_its_crystal_eV": 2.11, "film's_bonds_changed": {"broken": {"Si–C": 1}}, "neighbours_Å": "C 1.99, Si 2.21, O 2.29", "guest's_Bader_charge_e": -0.55, "cell's_moment_μB": 0, "highest_filled_level": {"over_the_film's_valence_edge_eV": 1.77, "share_on_the_guest": 0.78}, "lowest_empty_level": {"over_the_film's_valence_edge_eV": 5.49, "share_on_the_guest": 0.34}, "atoms_within_3.6_Å_of_the_guest_xyz": "C -1.37 -0.23 -1.43; Si -0.25 -2.01 0.88; O 1.50 0.39 1.68; H -1.52 0.76 -1.88; H -1.02 -0.91 -2.21; H -2.33 -0.59 -1.05; H 2.31 -0.29 -1.53; H 0.50 2.87 -0.09; O 0.98 -2.16 1.98; Si 1.38 1.99 2.05; O -1.65 -2.17 1.71; H -2.46 1.89 0.95; O -0.11 -3.29 -0.11; C 1.43 2.95 0.48; Si 1.94 -0.97 2.54; H 2.24 2.59 -0.16; O -1.37 0.03 3.19; H 1.68 -0.12 -3.17"}}}, "+1": {"mean_from_its_crystal_eV": {"r²SCAN": 4.09, "r²SCAN+rVV10": 4.12, "PBEsol": 4.31}, "mean_from_the_free_atom_eV": {"r²SCAN": -1.57, "r²SCAN+rVV10": -1.99, "PBEsol": -2.11, "HSE06": -1.06, "DD-PBE0": -0.95}, "r²SCAN_lowest_sites": {"cell 1": {"from_its_crystal_eV": 4.15, "charge_correction_in_that_eV": 0.47, "film's_bonds_changed": {"broken": {"Si–C": 1}}, "neighbours_Å": "C 2.01, O 2.30, Si 2.32, O 2.35", "guest's_Bader_charge_e": 0.0, "cell's_moment_μB": 1.0, "guest's_Hirshfeld_moment_μB": 0.73, "lowest_empty_level": {"over_the_film's_valence_edge_eV": 0.44, "share_on_the_guest": 0.69}, "atoms_within_3.6_Å_of_the_guest_xyz": "C -0.11 -0.89 -1.79; O 0.26 1.20 1.94; Si -1.73 -1.26 0.88; O 0.23 2.31 -0.29; H 0.71 -0.49 -2.39; H 0.02 -1.97 -1.67; H -1.07 -0.71 -2.28; O -0.86 -2.13 1.93; Si -0.05 2.70 1.31; O -2.71 -0.22 1.62; H 2.86 -0.37 1.60; O -2.52 -2.21 -0.14; Si 1.25 0.62 3.16"}, "cell 2": {"from_its_crystal_eV": 4.22, "charge_correction_in_that_eV": 0.44, "film's_bonds_changed": {"broken": {"Si–C": 1}}, "neighbours_Å": "C 2.01, O 2.30, Si 2.31, O 2.34", "guest's_Bader_charge_e": -0.03, "cell's_moment_μB": 1.0, "guest's_Hirshfeld_moment_μB": 0.71, "lowest_empty_level": {"over_the_film's_valence_edge_eV": 0.74, "share_on_the_guest": 0.65}, "atoms_within_3.6_Å_of_the_guest_xyz": "C 0.12 -1.57 -1.25; O 0.61 1.96 -1.04; Si 1.98 -0.41 1.10; H -2.17 0.76 -0.34; O -0.10 1.90 1.37; H -0.79 -1.54 -1.85; H 0.15 -2.50 -0.68; H 0.99 -1.52 -1.91; H -0.86 -2.03 1.64; Si 0.50 2.97 0.27; O 1.69 0.36 2.51; O 3.13 0.33 0.25; Si 0.43 1.35 2.86; C -2.70 1.32 -1.12; H -1.99 1.85 -1.74; O 2.36 -1.94 1.32; Si 1.41 1.89 -2.52; H -0.16 0.24 -3.46"}, "cell 3": {"from_its_crystal_eV": 3.91, "charge_correction_in_that_eV": 0.47, "film's_bonds_changed": {"broken": {"Si–C": 1}}, "neighbours_Å": "C 2.02, Si 2.28, O 2.37, O 2.41, O 2.48", "guest's_Bader_charge_e": -0.0, "cell's_moment_μB": 1.0, "guest's_Hirshfeld_moment_μB": 0.73, "highest_filled_level": {"over_the_film's_valence_edge_eV": -0.87, "share_on_the_guest": 0.29}, "lowest_empty_level": {"over_the_film's_valence_edge_eV": 0.76, "share_on_the_guest": 0.68}, "atoms_within_3.6_Å_of_the_guest_xyz": "C -0.70 1.89 -0.07; Si -1.96 -0.80 -0.86; O 0.98 -2.12 -0.41; O 2.02 0.38 1.27; O -0.16 0.27 2.46; H -0.07 2.49 0.59; H -0.62 2.23 -1.11; H -1.74 1.96 0.26; H 1.32 0.25 -2.60; O -1.57 -2.39 -0.95; Si 1.39 0.77 2.73; O -3.21 -0.60 0.12; Si -0.11 -2.99 -1.35; O -2.37 -0.23 -2.31; H -0.22 0.33 -3.47; Si 3.47 0.35 0.49; O 3.41 -1.02 -0.39; Si 2.63 -2.44 -0.30"}}}, "+2": {"mean_from_its_crystal_eV": {"r²SCAN": 6.52, "r²SCAN+rVV10": 6.43, "PBEsol": 6.32}, "mean_from_the_free_atom_eV": {"r²SCAN": 0.86, "r²SCAN+rVV10": 0.32, "PBEsol": -0.1, "HSE06": 1.06, "DD-PBE0": 0.96}, "r²SCAN_lowest_sites": {"cell 1": {"from_its_crystal_eV": 6.87, "charge_correction_in_that_eV": 2.04, "film's_bonds_changed": "none", "neighbours_Å": "O 2.05, O 2.06, O 2.07, O 2.07", "guest's_Bader_charge_e": 0.96, "cell's_moment_μB": 0, "lowest_empty_level": {"over_the_film's_valence_edge_eV": 0.62, "share_on_the_guest": 0.58}, "atoms_within_3.6_Å_of_the_guest_xyz": "O -1.49 -0.27 1.39; O 1.67 0.06 -1.21; O -1.19 0.11 -1.68; O 0.91 0.09 1.86; Si -0.54 0.14 2.74; Si 2.94 -0.84 -0.48; Si -2.20 -1.26 -1.88; O 0.41 2.03 -2.38; Si -1.16 1.65 -2.44; O 2.33 -2.22 0.06; Si 1.91 1.46 -2.18; Si -2.70 -1.47 1.14; O -2.96 -1.39 -0.46; O 3.32 0.07 0.82; Si 2.57 0.33 2.24; O -1.19 -2.45 -2.13; O -1.80 2.80 1.04"}, "cell 2": {"from_its_crystal_eV": 6.75, "charge_correction_in_that_eV": 1.92, "film's_bonds_changed": {"broken": {"Si–C": 1, "C–H": 1}, "made": {"C–O": 1}}, "neighbours_Å": "H 1.53, C 2.00, O 2.30, Si 2.32, O 2.35", "guest's_Bader_charge_e": 0.04, "cell's_moment_μB": 0, "lowest_empty_level": {"over_the_film's_valence_edge_eV": 2.15, "share_on_the_guest": 0.37}, "atoms_within_3.6_Å_of_the_guest_xyz": "H -0.35 0.98 1.12; C 1.94 0.28 0.39; O -2.27 -0.25 -0.33; Si -0.34 -1.55 1.69; O 0.82 -1.37 -1.72; H 0.58 1.44 -1.83; H 2.12 1.30 0.72; H 2.37 -0.42 1.10; H -0.56 2.53 -0.96; O 2.72 0.10 -0.90; C 0.28 2.48 -1.65; O -1.91 -1.31 2.01; O -0.03 -2.97 1.01; O -1.49 -0.85 -2.74; Si -0.49 -2.08 -2.48; O 0.63 -1.33 2.93; Si 2.46 -1.49 -1.57; Si -3.06 -0.51 1.14; Si -2.80 -0.30 -1.93; O -1.13 -3.09 -1.40"}, "cell 3": {"from_its_crystal_eV": 5.95, "charge_correction_in_that_eV": 1.59, "film's_bonds_changed": {"broken": {"Si–C": 2}, "made": {"Si–O": 1}}, "neighbours_Å": "C 2.00, C 2.01, Si 2.31, O 2.39, O 2.47", "guest's_Bader_charge_e": -0.01, "cell's_moment_μB": 0, "highest_filled_level": {"over_the_film's_valence_edge_eV": -1.82, "share_on_the_guest": 0.68}, "lowest_empty_level": {"over_the_film's_valence_edge_eV": 2.8, "share_on_the_guest": 0.38}, "atoms_within_3.6_Å_of_the_guest_xyz": "C 0.46 -0.86 -1.75; C -1.65 0.75 -0.88; Si -1.23 -1.68 1.01; O -0.14 0.76 2.26; O 1.87 -0.57 1.50; H 0.88 -0.06 -2.37; H -1.29 1.54 -1.55; H 1.22 -1.62 -1.54; H -2.28 1.16 -0.10; H -0.40 -1.32 -2.25; H -2.20 0.00 -1.45; Si 0.73 -0.59 2.69; O -0.29 -1.84 2.34; H 0.85 2.94 0.33; O -2.69 -1.15 1.41; O -1.27 -3.00 0.12; H -0.90 3.23 0.34; C 0.01 3.30 0.94; Si -0.10 2.40 2.54"}}}}, "doubts": ["Some of these results are doubtful; see the notes after them."], "notes_on_the_results": {"doubts": ["At charge +2, the cells' sites rank quite differently in DD-PBE0 than in r²SCAN, so the mean there is probably too high, and its levels unsure."]}, "run_times": ["the guest's starting places, by geometry alone, 3 runs: 12 to 13 s each on 4 vCPUs (AMD EPYC 9755).", "relaxations with a learned potential, and not DFT, 24 runs (144 atoms): 6 to 44 s each on one shared H100.", "relaxations at each charge, in r²SCAN at the searches' cutoff, in our DFT code, 3 runs (144 atoms): 148 to 167 s each on one H100.", "relaxations at each charge, in r²SCAN at the searches' cutoff, in our DFT code, 4 runs (144 atoms): 88 to 464 s each on 4 vCPUs (AMD EPYC 9755).", "single points in r²SCAN, then r²SCAN+rVV10, then PBEsol, with the search for lower states, in our DFT code, 15 runs (143 to 144 atoms): 48 to 277 s each on 8 vCPUs (AMD EPYC, AMD EPYC 9755, Intel Xeon).", "single points in HSE06, then DD-PBE0, with the search for lower states, in our DFT code, 3 runs (143 atoms): 13 to 17 s each on one H200.", "relaxations of the film with the guest taken out, in r²SCAN at the searches' cutoff, in our DFT code, 3 runs (143 atoms): 407 to 881 s each on 4 vCPUs (AMD EPYC 9755).", "single points in HSE06, then DD-PBE0, with the search for lower states, in our DFT code, 12 runs (144 atoms): 27 to 44 s each on one H100.", "single points in r²SCAN, with the search for lower states, in our DFT code, 2 runs (143 atoms): 45 to 51 s each on 8 vCPUs (AMD EPYC 9755).", "the free atom in r²SCAN, in our DFT code (1 atoms): 597 s on 8 vCPUs (Intel Xeon).", "the free atom in r²SCAN+rVV10, in our DFT code (1 atoms): 1,055 s on 8 vCPUs (Intel Xeon).", "the free atom in PBEsol, in our DFT code (1 atoms): 42 s on 8 vCPUs (AMD EPYC).", "the free atom in HSE06, in our DFT code (1 atoms): 280 s on 8 vCPUs (Intel Xeon).", "the free atom in DD-PBE0, in our DFT code (1 atoms): 284 s on 8 vCPUs (AMD EPYC 9755).", "the guest's own crystal, relaxed in r²SCAN, in our DFT code (1 atoms): 18 s on 8 vCPUs (Intel Xeon).", "the guest's own crystal, relaxed in r²SCAN+rVV10, in our DFT code (1 atoms): 19 s on 8 vCPUs (Intel Xeon).", "the guest's own crystal, relaxed in PBEsol, in our DFT code (1 atoms): 13 s on 8 vCPUs (Intel Xeon)."]}